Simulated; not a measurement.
{"formula": "Zr6Si2P", "space_group": "P-62m", "property": "electric field gradients and quadrupole couplings", "method": {"name": "r²SCAN", "program": "dft", "known_error": "In our tests on 74 crystals, 83 quadrupole couplings of various elements lay typically 10% from the measured ones, and within 25% four times in five, though small ones can be far off."}, "notes": ["The gradients are for atoms at rest. Vzz is the tensor's principal value of largest size. A coupling is the size of eQVzz/h, for the isotope's tabulated quadrupole moment Q (Stone, IAEA, INDC(NDS)-0833, 2021). A site's number counts its element's sites in the structure's order."], "caution": "Some of these results are doubtful; see the notes after them.", "structure": {"cell": {"a": 7.31, "c": 3.771}, "sites": [["Zr", "3f", 0.2542, 0, 0], ["Zr", "3g", 0.5964, 0, 0.5], ["Si", "2c", "1/3", "2/3", 0], ["P", "1b", 0, 0, 0.5]], "relaxed_in": "r²SCAN", "starting_structure": "a guess, made by putting other elements into a structure that a learned potential had relaxed, and scaling its cell"}, "values": {"sites": {"Zr1": {"Vzz_1e21_V_per_m2": 2.83, "asymmetry": 0.45, "Vzz_axis": "along c", "isotope": "91Zr", "quadrupole_coupling_size_MHz": 12.1, "highest_NQR_line_MHz": 3.49}, "Zr2": {"Vzz_1e21_V_per_m2": -2.06, "asymmetry": 0.43, "Vzz_axis": "along c", "isotope": "91Zr", "quadrupole_coupling_size_MHz": 8.77, "highest_NQR_line_MHz": 2.55}, "Si": {"Vzz_1e21_V_per_m2": 2.28, "asymmetry": 0.0}, "P": {"Vzz_1e21_V_per_m2": -2.24, "asymmetry": 0.0}}}, "ground_state": {"method": "r²SCAN", "program": "dft", "energy_above_hull_meV_per_atom": 17, "magnetic_order": "none"}, "notes_on_the_results": {"notes": ["At Si and P, a coarser mesh of k-points may change the gradient by up to a quarter, or by 0.04 × 10²¹ V/m² where it is small."]}, "run_times": {"this_property": ["r²SCAN single point with electric field gradients (9 atoms, 2,662 k-points): 13 s on 16 vCPUs (AMD EPYC).", "r²SCAN single point with electric field gradients (9 atoms, 1,377 k-points): 22 s on 4 vCPUs (AMD EPYC).", "Together these used 4.9 vCPU-minutes."]}}